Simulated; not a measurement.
{"formula": "Ca", "space_group": "Fm-3m", "property": "the elastic constants, and the bulk, shear and Young's moduli", "method": {"name": "small strains, starting from the crystal as relaxed in vdW-DF2", "program": "VASP 6.6.1", "run_in": "vdW-DF2", "as_run": ["VASP strained the relaxed crystal, in vdW-DF2."], "in_general": "The cell is strained slightly along each independent direction, its atoms are relaxed, and the elastic constants are read from the stresses, in the ground state's own method and magnetic order. The moduli are Hill's means for a dense polycrystal at 0 K. They say how a perfect crystal gives at first, and nothing of when it yields or breaks. Our DFT code, VASP or ABINIT gives the forces and stresses, and our own scripts fit the constants to them. Outside our DFT code they also relax the atoms, and they correct VASP's stress for its cutoff."}, "notes": ["VASP strained the relaxed crystal, in vdW-DF2."], "structure": {"cell": {"a": 5.484}, "sites": [["Ca", "4a", 0, 0, 0]], "relaxed_in": "vdW-DF2", "starting_structure": "a measured one from the Crystallography Open Database"}, "values": {"bulk_modulus_in_GPa": 17, "shear_modulus_in_GPa": 6, "Young's_modulus_in_GPa": 17}, "notes_on_the_results": {"notes": ["Elastic constants in GPa (atoms relaxed under strains of about 2%): C₁₁ = 21.8, C₁₂ = 15.1, C₄₄ = 9.4.", "A polycrystal, by Hill's mean: bulk modulus 17.4 GPa, shear modulus 6.2 GPa, Young's modulus 16.7 GPa, Poisson's ratio 0.34."]}, "run_times": {"this_calculation": ["The learned potential PET-OMat, finite-difference Hessian to precondition DFT's relaxation, 2 runs (1 atom): 1 s each on 4 vCPUs (AMD EPYC).", "VASP, vdW-DF2 relaxation in a fixed cell for the elastic constants, 2 runs (1 atom, 21×21×21 k-mesh, 1 step): 1.9 min each on 16 vCPUs (AMD EPYC).", "Together these used 60 vCPU-minutes."]}}